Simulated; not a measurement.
{"formula": "Ca2IrCu", "space_group": "Amm2", "property": "relaxed structure and formation energy", "method": {"name": "r²SCAN", "program": "our DFT code", "known_error": "On alloys and other crystals with few anions or none in our tests, it missed measured formation enthalpies by 0.05 eV per atom and volumes by 1.5% on average. Its competing phases and elements may have used any of our builds. Put on one zero, their energies agreed within 0.13 meV per atom in nine of ten, but about one magnetic run in fifty ended in another state."}, "notes": ["A learned potential took the relaxation's first steps, and DFT finished it. No distortion of lower symmetry was looked for, except any that an order of spins or orbitals brings, so the crystal may be unstable against one.", "The values with spin–orbit coupling rest on a further run, with no atom moved. All the others leave it out. In our tests on six compounds, our DFT code and VASP differed by 0.01 eV per atom on average in the coupling's effect on the formation energy.", "The hull is built from a list of measured and predicted phases of these elements, in the same method. Most of those were relaxed by a learned potential and then loosely by DFT, which in a few left the potential's cell as it was.", "In our tests the cohesive energies of 22 transition metals missed by 0.4 eV per atom on average, and a compound carries its elements' errors in proportion.", "The states at the Fermi level are averaged over about 0.1 eV.", "A label such as Ca1 counts that element's sites, in the structure's order.", "The formation energy is relative to fcc Ca, fcc Ir and fcc Cu.", "Our list of phases has no other structure of this formula, so none was compared."], "values": {"formation_energy_eV_per_atom": -0.248, "energy_above_hull_meV_per_atom": 74, "cohesive_energy_eV_per_atom": 4.04, "band_gap_eV": 0.0, "states_at_fermi_level_per_eV_per_atom": 0.37, "unenhanced_sommerfeld_coefficient_mJ_per_K2_per_mol_of_atoms": 0.87, "density_g_per_cm3": 6.12, "volume_Å3_per_atom": 22.79, "magnetic_order": "none", "formation_energy_with_spin_orbit_eV_per_atom": -0.23, "band_gap_with_spin_orbit_eV": 0.0, "states_at_fermi_level_with_spin_orbit_per_eV_per_atom": 0.36, "dimensions_of_bonding": 3, "is_polar": true, "nearest_neighbours_Å": {"Ir–Cu": 2.42, "Ca–Cu": 2.92, "Ca–Ir": 2.93}, "neighbours": {"Ca1": "3 Ir (2 at 2.93 and 1 at 3.08 Å), 4 Cu at 3.11 Å and 6 Ca (2 at 3.61 and 4 at 3.71 Å)", "Ca2": "3 Cu (2 at 2.92 and 1 at 3.10 Å), 4 Ir at 3.10 Å and 6 Ca (2 at 3.61 and 4 at 3.71 Å)", "Ir": "2 Cu at 2.42 Å (122° apart) and 7 Ca (2 at 2.93, 1 at 3.08 and 4 at 3.10 Å)", "Cu": "2 Ir at 2.42 Å (122° apart) and 7 Ca (2 at 2.92, 1 at 3.10 and 4 at 3.11 Å)"}, "lowest_mixture_of_other_formulas": [{"formula": "Ca3Ir", "space_group": "Pnma", "share_of_atoms": 0.4, "formation_energy_eV_per_atom": -0.327, "structure_is_from": "Alexandria"}, {"formula": "CaIrCu", "space_group": "Imma", "share_of_atoms": 0.3, "formation_energy_eV_per_atom": -0.371, "structure_is_from": "Alexandria"}, {"formula": "Ca2IrCu3", "space_group": "R-3m", "share_of_atoms": 0.3, "formation_energy_eV_per_atom": -0.268, "structure_is_from": "Alexandria"}], "energy_above_that_mixture_meV_per_atom": 74}, "structure": {"cell": {"a": 4.237, "b": 4.185, "c": 10.281}, "sites": [["Ca", "2a", 0, 0, 0], ["Ca", "2b", 0.5, 0, 0.2842], ["Ir", "2a", 0, 0, 0.7], ["Cu", "2b", 0.5, 0, 0.5862]], "relaxed_in": "r²SCAN", "before_relaxation": {"source": "a calculated one from the Alexandria database", "space_group": "Amm2", "cell": {"a": 4.268, "b": 4.168, "c": 10.409}, "sites": [["Ca", "2a", 0, 0, 0], ["Ca", "2b", 0.5, 0, 0.2836], ["Ir", "2a", 0, 0, 0.7029], ["Cu", "2b", 0.5, 0, 0.5831]]}}, "notes_on_the_results": {"notes": ["No lower state came from starting with parallel or opposed spins."]}, "run_times": {"relaxation_and_ground_state": ["The learned potential PET-MAD, first guess at the structure, which DFT may not use (4 atoms): 8 s on 4 vCPUs (AMD EPYC).", "Our DFT code, r²SCAN single point, 11 runs: from 9 s (4 atoms, 420 k-points, light settings) to 50 s (8 atoms, 200 k-points, spin-polarised, light settings) on 4 vCPUs (Intel Xeon), summing to 3.9 min.", "Our DFT code, r²SCAN single point (8 atoms, 240 k-points, spin-polarised, light settings): 14 s on 16 vCPUs (Intel Xeon).", "Our DFT code, r²SCAN relaxation (4 atoms, 420 k-points, 5 steps): 26 s on 4 vCPUs (Intel Xeon).", "Our DFT code, r²SCAN relaxation (4 atoms, 2,304 k-points, 5 steps): 24 s on 16 vCPUs (Intel Xeon).", "Our DFT code, r²SCAN single point with band energies (4 atoms, 480 k-points, bands at 375 k-points): 27 s on 4 vCPUs (Intel Xeon).", "Our DFT code, r²SCAN single point with density of states (4 atoms, 1,944 k-points): 28 s on 16 vCPUs (Intel Xeon).", "Our DFT code, r²SCAN+SOC single point with density of states (4 atoms, 1,944 k-points): 74 s on 16 vCPUs (Intel Xeon).", "Together these used 57 vCPU-minutes."]}}